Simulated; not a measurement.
{"formula": "Rb3MnCl5", "space_group": "I4/mcm", "property": "lattice thermal conductivity", "of": {"temperature_K": 600}, "method": {"name": "the phonons' Boltzmann equation with three-phonon, four-phonon and isotope scattering but none by spins, and wave-like tunnelling between branches, on forces from r²SCAN+U+rVV10", "program": "The DFT code, phono3py 4.13 and FourPhonon 1.3, with our own scripts for the force constants", "known_error": "In our tests near 300 K, some in PBEsol, crystals that were too anharmonic for this method or had imaginary modes came out at 0.3 to 4 times the measured value."}, "notes": ["The crystal is taken as perfectly ordered, and any mixing of its elements on one kind of site, as in a solid solution, would usually lower the conductivity, and greatly if their masses differ widely.", "The forces are those of the antiferromagnetic state that was calculated, at 0 K. Heat that the spins carry is left out, and so is their scattering of phonons. That scattering would lower the lattice's part, above all where the spins are disordered. In our test at 300 K, MnF₂, MnO and MnTe, and NiO and Fe₂O₃ with a U, came out at 0.7 to 1.4 times their measured conductivities, but Cr₂O₃ at 3.4 times.", "An element's sites are numbered in the order in which the structure lists them.", "Wavevectors q are in the reciprocal axes of the conventional cell.", "The remaining notes are on the crystal's structure and ground state.", "In our tests on five chlorides and bromides, the gap in r²SCAN with a U was up to 1.5 eV too narrow.", "r²SCAN+U+rVV10 can choose the wrong magnetic order, or give one to a crystal that really has none."], "caution": "Some of these results are doubtful; see the notes after them.", "values": {"conductivity_W_per_m_K": null}, "structure": {"cell": {"a": 8.614, "c": 14.517}, "sites": [["Rb", "4a", 0, 0, 0.25], ["Rb", "8h", 0.1569, 0.6569, 0], ["Mn", "4b", 0, 0.5, 0.25], ["Cl", "4c", 0, 0, 0], ["Cl", "16l", 0.1521, 0.6521, 0.3493]], "relaxed_in": "r²SCAN+U+rVV10 (U = 1.7 eV on Mn)", "starting_structure": "a calculated one from the Alexandria database"}, "ground_state": {"method": "r²SCAN+U+rVV10", "program": "dft", "energy_above_hull_meV_per_atom": 19, "magnetic_order": "antiferromagnetic"}, "notes_on_the_results": {"notes": ["The conductivity isn't settled, since in displacements as large as thermal motion's at 600 K the cubic forces are 42.0% of the harmonic ones, and we trust force constants of the lattice at rest only up to 30%. The fitted force constants give no imaginary phonon.", "Its phonons' widths are on average 42.6% of their frequencies, counting none as over 100%, where we trust this perturbation theory only up to 8%. Without four-phonon scattering, whose calculated rates are unsure once they are so high, the mean width would be 19.0%. The solution itself came to 0.23 W/(m K), as a mean over directions. That and the figures below may be far off, and count as no values. In our tests, crystals that were too anharmonic mostly came out at 0.4 to 0.9 times their measured conductivities, but CuI at 4 times. The force constants were fitted to the forces in 66 randomly displaced supercells, with Born charges found by perturbation theory with PBEsol+U, on the crystal as relaxed in that, with a U of 3.9 eV on Mn.", "By direction, the solution came to 0.23 W/(m K) in the plane of a and b, and 0.23 along c.", "The heat capacity is 1.37 MJ/(m³ K). In displacements as large as classical thermal motion's, the cubic forces are 42% of the harmonic ones. The strongest bonds set that figure, which says little of a loosely held atom. Over all the modes, most of which carry little heat, the phonons' widths are on average 42.6% of their frequencies, and would be 19.0% without four-phonon scattering. Four-phonon collisions make 44% of the scattering of those that carry the heat.", "Half of the heat is carried by phonons below 23 cm⁻¹, and nine tenths below 105, in a spectrum that reaches 336 and whose widest gap runs from 159 to 280. Half is carried by free paths of over 1.3 nm, in modes that hold 0.40% of the heat capacity. Half is carried by phonons that are faster than 1.7 km/s, and half by those that live longer than 0.84 ps. These medians follow whichever modes still carry the heat, so more scattering can raise them.", "By frequency, in steps of 20 cm⁻¹ from zero, the shares of the heat are 42, 21, 11, 7, 8, 4, 2 and 2%, with 4% above 160. By branch, counted from the lowest at each wavevector, the first 6 carry 23, 24, 16, 1, 2 and 3%, and the other 48 together 32%.", "These are the 8 modes with the largest shares of the heat on this mesh of 490 wavevectors, each with its number of equivalent wavevectors, its frequency, speed and lifetime, and their joint share: branch 3 at q = (1/7, 0, 0), ×4, 16 cm⁻¹, 2.9 km/s, 3.8 ps, 7.8%; branch 1 at q = (1/7, 0, 0), ×4, 10 cm⁻¹, 1.9 km/s, 7.2 ps, 6.1%; branch 2 at q = (1/7, 0, 0), ×4, 12 cm⁻¹, 2.1 km/s, 4.5 ps, 5.0%; branch 2 at q = (1/7, 0, 1/5), ×8, 14 cm⁻¹, 2.0 km/s, 3.2 ps, 4.8%; branch 3 at q = (1/7, 1/7, 0), ×4, 24 cm⁻¹, 2.9 km/s, 2.1 ps, 3.7%; branch 1 at q = (0, 0, 1/5), ×2, 10 cm⁻¹, 2.1 km/s, 6.4 ps, 2.7%; branch 2 at q = (0, 0, 1/5), ×2, 10 cm⁻¹, 2.1 km/s, 6.4 ps, 2.7%; branch 2 at q = (1/7, 1/7, 1/5), ×8, 16 cm⁻¹, 1.8 km/s, 2.3 ps, 2.6%. The modes nearest Γ also stand for the longer waves that the mesh misses, so their shares, and those of the lowest frequencies, depend on the mesh. The four-phonon rates are sampled at random, so the lifetime and share of a mode that is scattered mostly that way can be far off.", "It would be 36% higher without four-phonon scattering, the same with one isotope of each element, and the same by relaxation times. Tunnelling between modes gives 78% of it, or 0.18 W/(m K), which is left out of the shares of the heat above. Our own correction for the longest sound waves, which phono3py's mesh samples poorly, gives 4% of the conductivity. In grains of 100 nm, whose walls scatter every phonon, it is 0.22 W/(m K), or 96% as much. That includes 0.18 W/(m K) of tunnelling, which was calculated again with the walls' scattering added to the modes' widths. Of the heat in those grains, tunnelling aside, half is carried below 23 cm⁻¹ and nine tenths below 109, and the lowest three branches carry 60%. With tunnelling, the conductivity within such a grain is 0.22 W/(m K) along a, 0.22 along b and 0.23 along c. Tunnelling isn't calculated again for the mean values without four-phonon scattering and with one isotope of each element, but is held at 0.18 W/(m K).", "By the fitted force constants, the lowest optical mode at Γ is 38 cm⁻¹, with 41% of its kinetic energy on Rb (37% on Rb2), 31% on Cl (31% on Cl2) and 27% on Mn; and the lowest mode of the waves that double the cell, at the zone-boundary point q = (0, 0, 1), is 15 cm⁻¹, with 75% of its kinetic energy on Cl (39% on Cl1 and 36% on Cl2) and 25% on Rb (25% on Rb1). Under 40 cm⁻¹ the fit can be off by tens of cm⁻¹, and can hide a weak instability. A mode can be low because its atoms are heavy, so these shares needn't show which atom is held most loosely.", "At 600 K its phonons are strongly damped. Heat then also shifts their frequencies, which is left out, and can change the value by a third or more.", "In its harmonic spectrum, by frozen waves, a mode at Γ or on the zone's boundary is too soft, beside the calculation's noise, to be sure of its frequency or that it's real."]}, "run_times": {"this_property": ["Drawing of randomly displaced supercells: 2 s on 4 vCPUs (Intel Xeon).", "r²SCAN+U+rVV10 single point, 70 runs (spin-polarised): from 13 s (54 atoms, 2 k-points) to 2.5 min (90 atoms, 4 k-points) on 16 vCPUs (Intel Xeon), summing to 51 min.", "PBEsol+U single point, 2 runs (18 atoms, spin-polarised): 24 s (16 k-points) and 51 s (75 k-points) on 4 vCPUs (Intel Xeon).", "PBEsol+U relaxation (18 atoms, 16 k-points, spin-polarised, 5 steps): 37 s on 4 vCPUs (Intel Xeon).", "PBEsol+U single point with band energies, 2 runs (18 atoms, 75 k-points, spin-polarised): 33 s (bands at 22 k-points) and 48 s (bands at 37 k-points) on 16 vCPUs (Intel Xeon).", "PBEsol+U DFPT permittivity and Born charges with their ground state (18 atoms, 16 k-points, further k-points of its own for the field's response, spin-polarised): 31 s on 16 vCPUs (Intel Xeon).", "phono3py and FourPhonon, phonon Boltzmann transport with three-phonon scattering and randomly sampled four-phonon processes, after a fit of force constants to given forces (18 atoms, 490 three-phonon q-points): 4.0 min on 16 vCPUs (AMD EPYC).", "Together these used 15 vCPU-hours."]}}